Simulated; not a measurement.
{"formula": "Mn5GaS8", "space_group": "F-43m", "property": "band gap", "method": {"name": "HSE06, without phonons or spin–orbit coupling", "program": "dft", "known_error": "In our tests HSE06 and r²SCAN disagreed on which magnets are half-metals, as on Co₂MnSi and Co₂FeSi, and we have no test of one spin's gap against measurement."}, "notes": ["HSE06 exaggerates a metal's splitting of the spins, and can make a half-metal of one that really has no such gap, or no moments.", "The calculation keeps the crystal's symmetry, so it could miss a gap that needs orbitals or charges to order, or atoms to pair.", "The remaining notes are on the crystal's structure and ground state.", "Without a U, r²SCAN can turn an insulating sulfide or selenide with moments into a metal, as r²SCAN did GaV₄S₈ in our tests, though most such metals had no gap in HSE06 either.", "r²SCAN can give a metal moments that are too large, or that the real one lacks, and can choose the wrong order.", "r²SCAN's large moments on Mn made several metals' volumes over 5% too large in our tests."], "caution": "The crystal's structure or ground state is in some doubt; see the notes after the results.", "structure": {"cell": {"a": 10.184}, "sites": [["Mn", "4a", 0, 0, 0], ["Mn", "16e", 0.628, 0.628, 0.628], ["Ga", "4c", 0.25, 0.25, 0.25], ["S", "16e", 0.3818, 0.3818, 0.3818], ["S", "16e", 0.8668, 0.8668, 0.8668]], "relaxed_in": "r²SCAN", "starting_structure": "a calculated one from the Alexandria database"}, "values": {"band_gap_eV": 0.0, "gap_of_one_spin_eV": 1.34}, "ground_state": {"method": "r²SCAN", "program": "dft", "energy_above_hull_meV_per_atom": 32, "band_gap_eV": 0.0, "magnetic_order": "ferrimagnetic"}, "notes_on_the_results": {"notes": ["It is a half-metal in HSE06: the minority spin has a gap of 1.34 eV, with the Fermi level about 0.6 eV above the gap's lower edge.", "In r²SCAN it isn't a half-metal.", "The remaining notes are on the crystal's structure and ground state.", "The Mn ions lie on a symmetry axis and, by a rough count from the net moment, may have their d level partly filled, and no run started from a Jahn–Teller distortion that alternates from ion to ion. So r²SCAN could have missed a gap that needs such a distortion, or an order of the orbitals or charges."]}, "run_times": {"this_property": ["HSE06 single point with band energies (14 atoms, 4×4×4 k-mesh, bands at 2 k-points, spin-polarised): 56 s on 16 vCPUs (AMD EPYC).", "HSE06 single point with band energies (14 atoms, 4×4×4 k-mesh, bands at 2 k-points, spin-polarised): 38 s on 32 vCPUs (AMD EPYC).", "PBEsol+U single point, 2 runs (14 atoms, 2×2×2 k-mesh, spin-polarised): 5 to 6 s each on 4 vCPUs (AMD EPYC).", "PBEsol+U search for the lowest filling of the orbitals (14 atoms, 2×2×2 k-mesh, spin-polarised, light settings): 5 s on 4 vCPUs (AMD EPYC).", "Together these used 36 vCPU-minutes."]}}